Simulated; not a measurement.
{"formula": "C6H8N12Zn", "space_group": "P-1", "property": "band gap under pressure", "method": {"name": "r²SCAN+rVV10, from cells of slightly less and more volume with the shape and atoms relaxed, at 0 K", "program": "dft", "known_error": "In our tests of r²SCAN on nine mostly stiff crystals without moments, the gap's dE/d ln V was on average 1.0 eV from the measured one and its dE/dP 7 meV per GPa, though a soft crystal's error per GPa can be many times that."}, "notes": ["Its molecules, chains or layers are only weakly bound to one another, so the modulus, and any slope per GPa, is rough.", "The remaining notes are on the crystal's structure and ground state.", "r²SCAN makes azides too stable beside N₂. So an azide can seem stable though the real one would release energy by giving off N₂.", "The gap in r²SCAN+rVV10 is typically 20 to 30% too narrow, by our tests."], "caution": "Some of these results are doubtful; see the notes after them.", "values": {"gap_slope_with_pressure_meV_per_GPa": -48.1, "gap_slope_with_log_volume_eV": 0.79, "least_direct_gap_slope_with_log_volume_eV": 0.78, "hydrostatic_bulk_modulus_GPa": 16.5}, "structure": {"cell": {"a": 7.409, "b": 8.668, "c": 9.146, "alpha": 95.71, "beta": 104.56, "gamma": 101.75}, "sites": [["Zn", "2i", 0.1441, 0.1675, 0.4623], ["C", "2i", 0.141, 0.9009, 0.2171], ["C", "2i", 0.1478, 0.7345, 0.979], ["C", "2i", 0.2505, 0.1272, 0.1621], ["C", "2i", 0.3391, 0.7054, 0.9657], ["C", "2i", 0.4065, 0.2005, 0.7844], ["C", "2i", 0.4588, 0.4143, 0.6907], ["N", "2i", 0.0088, 0.4347, 0.7033], ["N", "2i", 0.0761, 0.4724, 0.3413], ["N", "2i", 0.1324, 0.9144, 0.5518], ["N", "2i", 0.1666, 0.3789, 0.3813], ["N", "2i", 0.1875, 0.056, 0.2718], ["N", "2i", 0.1748, 0.8816, 0.081], ["N", "2i", 0.2506, 0.8362, 0.5675], ["N", "2i", 0.2454, 0.0249, 0.0436], ["N", "2i", 0.3495, 0.2621, 0.6583], ["N", "2i", 0.3686, 0.7663, 0.5828], ["N", "2i", 0.4204, 0.5511, 0.1713], ["N", "2i", 0.4573, 0.6883, 0.1127], ["H", "2i", 0.0595, 0.7432, 0.8666], ["H", "2i", 0.0841, 0.8024, 0.2697], ["H", "2i", 0.0714, 0.6386, 0.0253], ["H", "2i", 0.2984, 0.2549, 0.171], ["H", "2i", 0.3129, 0.5965, 0.8853], ["H", "2i", 0.3499, 0.0827, 0.8055], ["H", "2i", 0.4183, 0.8051, 0.926], ["H", "2i", 0.4448, 0.499, 0.6124]], "relaxed_in": "r²SCAN+rVV10", "starting_structure": "a measured one from the Crystallography Open Database"}, "ground_state": {"method": "r²SCAN+rVV10", "program": "dft", "energy_above_hull_meV_per_atom": 282, "band_gap_eV": 3.5, "magnetic_order": "none"}, "notes_on_the_results": {"notes": ["With 2% less and more volume (steps of 0.02 in ln V), and the shape and atoms relaxed, the pressure changes by +0.36 and −0.30 GPa, which is a bulk modulus of 16.5 GPa. Each 1% of volume changes a by 0.70%, b by 0.13% and c by 0.20%, and the angles too.", "The r²SCAN+rVV10 gap changes by −16 meV when squeezed and by +16 meV when stretched, so dE/d ln V is 0.79 eV and dE/dP is −48.1 meV per GPa.", "The least direct gap changes by −15 meV when squeezed and by +16 meV when stretched, so its dE/d ln V is 0.78 eV and its dE/dP is −47.2 meV per GPa.", "A slope of under 1 eV in the volume is within the method's error, so even its sign is unsure."]}, "run_times": {"this_property": ["r²SCAN+rVV10 relaxation in a fixed cell, 9 runs (54 atoms, 80 k-points): from 38 s (1 step) to 4.0 min (12 steps) on 16 vCPUs, summing to 22 min.", "r²SCAN+rVV10 single point with band energies, 3 runs (54 atoms, bands at 68 k-points): from 27 s (24 k-points) to 33 s (18 k-points) on 16 vCPUs (Intel Xeon), summing to 90 s.", "Together these used 6.4 vCPU-hours."]}}